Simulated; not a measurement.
{"formula": "Ba5V5O14", "space_group": "P-3m1", "property": "surface energy and band edges", "of": {"face": "(1 0 -1 0)", "terminations": ["O (out of Ba2VO2), with Ba2VO2 at 1.63 Å and O at 1.79 Å beneath it as cut", "Ba2VO (out of Ba2VO2), with O at 0.15 Å beneath it as cut"]}, "method": {"name": "r²SCAN on a slab", "program": "dft", "known_error": "Magnets with a gap are untested, and on ten faces of other crystals ionisation energies were on average 0.8 eV too low in r²SCAN and 0.4 eV off in HSE06, and up to 1.7 and 1.1 too low."}, "notes": ["The slab was started in the crystal's magnetic order, and no other was tried at the face.", "The moments are sizes, for each element's outermost atoms, however deep those lie. Each is within a sphere whose radius is about 0.4 of its atom's shortest bond, so a change in that bond at the face changes the value by that alone.", "The cut shares one plane's atoms unevenly between the two sides, and a face that ends in a whole plane can have very different values.", "The cut breaks 25.9 Ba–O (2.64 to 3.34 Å) and 2.9 V–O (1.77 to 2.10 Å) bonds per nm², for the two new faces together.", "The slab's two sides differ, so its energy and stress are their means, and any pair of numbers is in the order of the terminations.", "The slab's atoms weren't shaken in DFT, so any distortion that orders the orbitals at the face may have been missed. In our tests with a U on six faces whose ions have a choice of orbitals, shaking lowered two surface energies, by 12 and 23%.", "The slab is bare and stoichiometric. A learned potential (PET-OMat) chose its cut and starting positions, from which r²SCAN relaxed it, with its middle held. A reconstruction may have been missed.", "The remaining notes are on the crystal's structure and ground state.", "r²SCAN can choose the wrong magnetic order, or give one to a crystal that really has none."], "caution": "Some of these results are doubtful; see the notes after them.", "values": {"mean_surface_energy_J_per_m2": 0.94, "ionisation_energy_eV": [2.9, 2.14], "electron_affinity_eV": [2.66, 1.91], "mean_tensile_surface_stress_averaged_over_directions_N_per_m": 0.7, "outer_atoms_move_out_from_slab_middle_A": [{"O": -0.38}, {"Ba": -0.13, "V": -0.29, "O": -0.22}], "moment_within_spheres_of_topmost_atoms_μB": [{"V": 0.09}, {"V": 0.08}], "their_moment_within_spheres_in_the_crystal_μB": [{"V": 0.33}, {"V": 0.4}]}, "structure": {"cell": {"a": 5.78, "c": 12.003}, "sites": [["Ba", "1a", 0, 0, 0], ["Ba", "2d", "1/3", "2/3", 0.237], ["Ba", "2d", "1/3", "2/3", 0.571], ["V", "1b", 0, 0, 0.5], ["V", "2c", 0, 0, 0.2901], ["V", "2d", "1/3", "2/3", 0.8669], ["O", "2d", "1/3", "2/3", 0.0078], ["O", "6i", 0.1527, 0.8473, 0.397], ["O", "6i", 0.1691, 0.8309, 0.8131]], "relaxed_in": "r²SCAN", "starting_structure": "a calculated one from the Materials Project", "slab": {"atoms": 240, "thickness_A": 25.0, "surface_cell": {"a": 11.57, "b": 13.34, "gamma": 115.9}}}, "ground_state": {"method": "r²SCAN", "program": "dft", "energy_above_hull_meV_per_atom": 0, "magnetic_order": "ferrimagnetic"}, "notes_on_the_results": {"notes": ["A thinner slab gives 0.96 J/m² at the end of its relaxation, but 0.98 in its final run, which may be in another state of its spins or orbitals.", "A calculation of the band edges in HSE06 failed.", "In r²SCAN+U (U = 1 eV on V) the crystal has a gap of 0.37 eV. Here it's relaxed and cut without the U, which our slabs keep only for closed shells, or for magnets with a clear gap. The slab's d or f electrons may still have settled in other orbitals than the crystal's, which isn't checked directly.", "Another cut of this face gives 0.92 J/m², as the mean of its two sides.", "The remaining notes are on the crystal's structure and ground state.", "Learned potentials relaxed some other structures of this formula and put them higher, and DFT didn't calculate them, so one may still be lower.", "A distortion to a lower symmetry strains the crystal by up to 0.3% and shifts atoms by up to 0.03 Å, which is averaged out in the structure that is given.", "Without a U, the gap in r²SCAN of a compound with moments on an open d shell can be several times too narrow."]}, "run_times": {"this_property": ["The learned potential PET-OMat, first guess at the structure, which DFT may not use (48 atoms): 16 s on 4 vCPUs (AMD EPYC).", "The learned potential PET-OMat, screening and relaxations of candidate slabs, 6 runs: from 9 s (at most 96 atoms) to 9.0 min (at most 200 atoms, 5 faces) on 16 vCPUs, summing to 25 min.", "r²SCAN single point, 27 runs (spin-polarised): from 23 min (48 atoms, 360 k-points) to 17 h (240 atoms, 25 k-points, cell with vacuum) on 32 vCPUs, summing to 80 h.", "r²SCAN single point, 10 runs (spin-polarised): from 3.7 min (48 atoms, 60 k-points) to 87 min (144 atoms, 4 k-points, cell with vacuum) on 16 vCPUs, summing to 3.5 h.", "r²SCAN relaxation in a fixed cell, 6 runs (spin-polarised, cell with vacuum): from 75 min (96 atoms, 8 k-points, 12 steps) to 5.0 h (96 atoms, 21 k-points, 9 steps) on 16 vCPUs, summing to 18 h.", "r²SCAN relaxation in a fixed cell, 9 runs (spin-polarised, cell with vacuum): from 5.0 h (240 atoms, 4 k-points, 6 steps) to 15 h (144 atoms, 4 k-points, 13 steps) on 32 vCPUs, summing to 80 h.", "r²SCAN single point with band energies, 3 runs (spin-polarised, cell with vacuum): from 3.9 h (240 atoms, 9 k-points, bands at 14 k-points) to 6.6 h (240 atoms, 25 k-points, bands at 14 k-points) on 32 vCPUs, summing to 17 h.", "r²SCAN single point with band energies (24 atoms, 24 k-points, bands at 1 k-point, spin-polarised): 1.8 min on 4 vCPUs (Intel Xeon).", "r²SCAN single point with band energies (24 atoms, 50 k-points, bands at 1 k-point, spin-polarised): 63 s on 16 vCPUs (Intel Xeon).", "HSE06 single point with band energies, 2 runs (24 atoms, 24 k-points, bands at 3 k-points, spin-polarised): 4.2 to 30 min each on 16 vCPUs.", "PBEsol+U single point, 2 runs (24 atoms, 9 k-points, spin-polarised): 29 s to 4.6 min each on 4 vCPUs (Intel Xeon).", "PBEsol+U search for the lowest filling of the orbitals (24 atoms, 9 k-points, spin-polarised, light settings): 6.4 min on 4 vCPUs (Intel Xeon).", "HSE06 single point, with its SCF unconverged, 5 runs (spin-polarised, cell with vacuum): from 45 min to 92 min (both of those: 144 atoms, 4 k-points) on 32 vCPUs, summing to 5.5 h.", "HSE06 single point (96 atoms, 8 k-points, spin-polarised, cell with vacuum): 16 h on 32 vCPUs (AMD EPYC).", "r²SCAN single point, with its SCF unconverged, 4 runs (spin-polarised, cell with vacuum): from 58 min (144 atoms, 15 k-points) to 5.6 h (240 atoms, 9 k-points) on 32 vCPUs (AMD EPYC), summing to 8.9 h.", "r²SCAN single point, with its SCF unconverged (96 atoms, 15 k-points, spin-polarised, cell with vacuum): 50 min on 16 vCPUs (Intel Xeon).", "r²SCAN single point, out of memory, 4 runs (spin-polarised, cell with vacuum): from 3 s (96 atoms, 60 k-points) to 6 s (144 atoms, 15 k-points) on 32 vCPUs (Intel Xeon), summing to 16 s.", "r²SCAN relaxation in a fixed cell, with its SCF unconverged, 3 runs (spin-polarised, cell with vacuum): from 33 min (96 atoms, 8 k-points) to 82 min (144 atoms, 4 k-points) on 16 vCPUs (AMD EPYC), summing to 2.7 h.", "r²SCAN relaxation in a fixed cell, with its SCF unconverged (144 atoms, 12 k-points, spin-polarised, cell with vacuum, 3 steps): 4.6 h on 32 vCPUs (AMD EPYC).", "HSE06 single point, out of memory, 4 runs (spin-polarised, cell with vacuum): from 53 s (96 atoms, 8 k-points) to 3.3 min (144 atoms, 4 k-points) on 16 vCPUs, summing to 6.7 min.", "r²SCAN relaxation in a fixed cell, out of memory (144 atoms, 12 k-points, spin-polarised, cell with vacuum): 16 s on 32 vCPUs (Intel Xeon).", "Together these used 7206 vCPU-hours.", "These runs were for 7 cuts of its faces together."]}}